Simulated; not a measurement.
{"formula": "Fe3Ni", "space_group": "P2/m", "property": "magnetic ground state among collinear orders", "method": {"name": "r²SCAN", "program": "dft", "known_error": "On metals of V to Ni other than oxides and halides in our tests, it told rightly whether a magnet has a net moment or is an antiferromagnet in 82 of 96, made strong magnets' net moments 14% too large on average, and gave moments to 13 of 22 that have no magnetic order. Its competing phases and elements may have used any of our builds. Put on one zero, their energies agreed within 0.13 meV per atom in nine of ten, but about one magnetic run in fifty ended in another state."}, "notes": ["The moments are spins alone, and a site's is that within a sphere whose radius is about 0.4 of its atom's shortest bond.", "A label such as Fe1 counts that element's sites, in the structure's order.", "Moments that are too large can reverse the polarisation's sign, as they do in iron.", "r²SCAN puts the magnetic metals Cr, Fe and Co too low in energy beside many of their compounds, so one that has been made can seem unstable, most of all where that element is among its competing phases.", "In our tests r²SCAN made most magnetic metals' net moments too large, a few by over half. A weak moment can be several times too large, and even a large one may not be real."], "caution": "Some of these results are doubtful; see the notes after them.", "structure": {"cell": {"a": 2.466, "b": 4.026, "c": 4.713, "beta": 100.17}, "sites": [["Fe", "1a", 0, 0, 0], ["Fe", "2n", 0.2473, 0.5, 0.7519], ["Ni", "1g", 0.5, 0, 0.5]], "relaxed_in": "r²SCAN", "starting_structure": "a calculated one from the Alexandria database"}, "values": {"magnetic_order": "ferromagnetic", "kind_of_order_is_decided_in_this_method": true, "net_moment_μB_per_formula_unit": 9.06, "magnetisation_T": 2.29, "site_moments_μB": {"Fe1": 2.83, "Fe2": 2.86, "Ni": 0.95}, "spin_polarisation_at_fermi_level_percent": -55, "list_of_orders": [{"order": "parallel spins", "energy_meV_per_magnetic_atom": 0}, {"order": "spins opposed in none of the Fe2–Fe2 pairs at 2.45 Å, none of the Fe1–Fe2 pairs at 2.46 Å and 1/3 of the Fe2–Fe2 pairs at 2.47 Å", "energy_meV_per_magnetic_atom": 114}, {"order": "spins opposed in none of the Fe2–Fe2 pairs at 2.45 Å, half of the Fe1–Fe2 pairs at 2.46 Å and none of the Fe2–Fe2 pairs at 2.47 Å", "energy_meV_per_magnetic_atom": 164}, {"order": "spins opposed in all of the Fe2–Fe2 pairs at 2.45 Å, half of the Fe1–Fe2 pairs at 2.46 Å and none of the Fe2–Fe2 pairs at 2.47 Å", "energy_meV_per_magnetic_atom": 247}]}, "ground_state": {"method": "r²SCAN", "program": "dft", "energy_above_hull_meV_per_atom": 28}, "notes_on_the_results": {"notes": ["By their coarse meshes of k-points, the list's energies can be several meV off.", "The polarisation is averaged over about 0.1 eV, and is negative since it favours the minority spin.", "This is the lowest state found from 18 collinear starts. The list's distances and energies, per Fe or Ni atom, are from rougher runs with fewer k-points, on the structure relaxed from parallel spins. With the two compared states relaxed and with the full k-points, the best other state lies 111 meV per Fe or Ni atom higher. The list leaves out further states, from +188 up."]}}